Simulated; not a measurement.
{"formula": "Si3N4", "space_group": "Fd-3m", "property": "point defect", "of": {"defect": "O on N's site"}, "method": {"name": "HSE06 supercell at one k-point, with the atoms held where r²SCAN left them after a search in PBEsol, and corrected for its size", "program": "VASP 6.6.1, with our DFT code for the band gap and the permittivities, and pydefect 0.10.1 for the correction"}, "notes": ["Charges from +1 to −1 were calculated, in a supercell of 84 atoms whose images lie 9.5 Å apart. There, at one mean-value k-point, away from Γ, VASP relaxed eleven defect structures with PBEsol, and then, with r²SCAN, the best at each charge that the defect held. A relaxation stops, often at its first step in the second functional, once it is predicted to gain under 4 meV more in the first or 8 meV in the second, and that gain is counted. One that runs out of steps may have up to 50 meV left. The size correction (after Kumagai and Oba) uses a static permittivity of 12.0.", "Only the nearest neighbours are listed, so longer bonds may be left out.", "The remaining notes are on the crystal's structure and ground state.", "The gap in r²SCAN is typically 20 to 30% too narrow, by our tests."], "caution": "Some of these results are doubtful; see the notes after them.", "structure": {"origin_choice": 2, "cell": {"a": 7.73}, "sites": [["Si", "8a", 0.125, 0.125, 0.125], ["Si", "16d", 0.5, 0.5, 0.5], ["N", "32e", 0.2574, 0.2574, 0.2574]], "relaxed_in": "r²SCAN", "starting_structure": "a calculated one from the Open Quantum Materials Database"}, "values": {"host_band_gap_eV": 4.75, "stable_charges": [1, -1], "transition_levels": [{"charges": "+1/-1", "above_valence_band_eV": 4.36, "below_conduction_band_eV": 0.4}]}, "ground_state": {"method": "r²SCAN", "program": "our DFT code", "energy_above_hull_meV_per_atom": 161, "magnetic_order": "none"}, "notes_on_the_results": {"notes": ["VASP then ran HSE06 on three of the defect's structures and on the perfect cell, with the atoms held. Those are the states that were stable in r²SCAN or might become so, and the hybrid hasn't tested any other charge. The valence-band top is the perfect cell's highest level, moved by r²SCAN's step from its k-point to the true top, and the gap of 4.8 eV is HSE06's by our DFT code.", "As the Fermi level rises through the gap, the defect's charge goes from +1 to −1. (+1/−1) lies 4.36 eV above the valence-band top and 0.40 eV below the conduction-band bottom. It takes more than one electron at once (negative U), and there the charge 0 lies 0.35 eV higher by a hydrogen-like estimate.", "Counting from the valence-band top, the study from r²SCAN's energies, in the same gap, has (+1/−1) at 4.49 eV.", "At a charge of +1, it has 4 Si at 1.78 to 1.99 Å, where N had 4 Si at 1.77 to 1.88 Å. At a charge of −1, it has 3 Si at 1.80 to 1.85 Å, where N had 4 Si at 1.77 to 1.88 Å (of which 1 Si is now 2.77 Å away), and one Si atom has moved 0.8 Å away from the defect's site.", "HSE06 often makes so wide a gap too narrow, by a few tenths of an eV or, in the widest, by over 2 eV, so levels may lie further from one edge or both than is given, and one just inside the true gap may be missed.", "The remaining notes are on the crystal's structure and ground state.", "The crystal lies 161 meV per atom above another structure of this formula, a measured one (COD 2102550) in space group P6_3/m."], "on_the_method": {"known_error": "Twenty donors' levels were 0.13 eV from measured ones on average, but the eight deeper than 0.1 eV were 0.3 off and the worst 1.2."}}, "run_times": {"this_property": ["Our DFT code, r²SCAN single point (14 atoms, 5×5×5 k-mesh): 6 s on 4 vCPUs (AMD EPYC).", "Our DFT code, HSE06 single point with band energies (14 atoms, 4×4×4 k-mesh, bands at 1 k-point): 15 s on 16 vCPUs (AMD EPYC).", "Our DFT code, r²SCAN single point with band energies (14 atoms, 6×6×6 k-mesh, bands at 4 k-points): 5 s on 4 vCPUs (AMD EPYC).", "Our DFT code, r²SCAN DFPT Γ-point phonons, permittivity and Born charges with their ground state (14 atoms, 5×5×5 k-mesh, further k-points of its own for the field's response): 12 s on 16 vCPUs (AMD EPYC).", "pydefect, finite-size charge corrections, 15 runs: 2 to 3 s each on 4 vCPUs, summing to 33 s.", "Its runs, timed or not, include those on the perfect crystal, and the semilocal search for the defect's structures."]}}